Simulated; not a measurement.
{"material": "amorphous Hf₁O₁.₂₂N₀.₅₂ on SiGe", "family": "amorphous insulators on silicon, germanium and other cubic channels", "design": {"channel": "SiGe", "host": "Hf", "guest": null, "share": 0.2, "nitrogen": 0.3}, "what": "one periodic stack of amorphous Hf₁O₁.₂₂N₀.₅₂ and SiGe(001), with two interfaces", "formula": "Hf45Ge44N28O64Si44", "method": "A stack is periodic, with two abrupt interfaces on SiGe(001), and has no native oxide, interlayer, hydrogen or fixed charge. The insulator has just enough extra anions to take the electrons of the faces' cut bonds. The channel is an unstrained, ordered cell of eight atoms, and not a random alloy. The insulator was melted and quenched between the faces by the learned potential PET-MAD, with every mass set to 25 u, under restraints that keep the channel whole, its back bonds free of anions, the anions apart and the film unpolarised. Then r²SCAN relaxed it for up to about eight steps at one k-point, with the channel's inner planes held, and lined up the two sides by the potentials at their atoms. The insulator's edges are medians over 6 cells of the glass alone, which PET-MAD quenched and r²SCAN relaxed. They are from PBE0 with 1/ε∞ of exact exchange, in one snapshot of PET-MAD's zero-point and 300 K vibrations. The channel's edges are HSE06's at r²SCAN's lattice, with the valence edge raised as spin–orbit coupling raises r²SCAN's. The code is our DFT code, but for the channel's lattice and spin–orbit shift and the glass's ε∞, which are VASP's.", "check_against_measurements": {"summary": "This method failed its check, against internal photoemission from one group on 12 channels and photoemission from seven groups on silicon. Between channels, a change in the insulator's conduction edge over the channel's valence edge was 0.68 eV off (root mean square), where 0.5 was allowed and predicting no change gives 0.70. A change of insulator was 0.69 eV off for electrons, against 0.64, and 0.87 for holes, against 0.92. Without silica, both were about twice as far off as predicting no change. Against internal photoemission, the conduction edges of insulators other than silica lay 0.5 eV too low on silicon, on average, and 0.5 eV too high on germanium. Barriers for holes were 0.7 eV too high on average, and Al₂O₃'s and HfO₂'s on silicon 0.9 to 2.3 eV too high. Nine of the alloy channels weren't compared, SiGe among them. The channel's gap, which the barrier for electrons subtracts, is unchecked, as are the density, the permittivity and the bonds.", "properties": {}}, "caveats": ["The potential feels no long-range field, and it sets where the ions near the interface end up, and so the interface's dipole. Melting eight pairs again in r²SCAN moved their mean barriers by up to 0.7 eV, and the standard errors leave that out.", "A stack has a gap if r²SCAN gives it over 0.3 eV at its one k-point. The others are averaged in, and the mean is unsound if they are the majority.", "By our own rule, a cell is partly crystallised if its cations' strongest Bragg peak is over half a perfect crystal's. Glassy ones have 0.15 to 0.4 of it, and some lie between.", "The hybrid's gaps of these glasses can miss those of real films by about 2 eV either way. Silica's is 9.9 eV against a measured 8.9 (Afanas'ev and Stesmans, 2000)."], "this_stack": {"electron_barrier_ev": 2.141, "hole_barrier_ev": 1.288, "r2scan_gap_at_one_k_point_ev": 0.047}, "mean_of_all_stacks": {"electron_barrier_ev": 1.677, "hole_barrier_ev": 1.75, "percent_with_a_gap": 50.0}, "partly_crystallised": false, "strongest_bragg_peak_of_the_cations": 0.328, "mean_atom_of_the_channel_faces": {"bonds_to_insulator_anions": 1.688, "bonds_to_insulator_cations": 0.125, "bonds_along_the_face": 0.25, "share_with_under_four_bonds": 0.062}, "largest_force_left_ev_angstrom": 0.145, "quench_ps": 13.8, "structure_from_learned_potential": {"lattice_angstrom": [[11.106, 0.0, 0.0], [0.0, 11.106, 0.0], [0.0, 0.0, 30.347]], "sites_fractional": [["Si", 0.0392, 0.0129, 0.4486], ["Ge", 0.2332, 0.2291, 0.445], ["Si", 0.9796, 0.4901, 0.4599], ["Ge", 0.2869, 0.7954, 0.4534], ["Si", 0.4526, 0.9488, 0.464], ["Ge", 0.784, 0.2519, 0.4633], ["Si", 0.5275, 0.53, 0.4685], ["Ge", 0.7125, 0.7531, 0.4732], ["Si", 0.1141, 0.3845, 0.4098], ["Ge", 0.3878, 0.109, 0.4114], ["Si", 0.1363, 0.8734, 0.4045], ["Ge", 0.3854, 0.6239, 0.4164], ["Si", 0.6247, 0.376, 0.4215], ["Ge", 0.8806, 0.1158, 0.41], ["Si", 0.6088, 0.8726, 0.4162], ["Ge", 0.8705, 0.6422, 0.4201], ["Si", 0.0004, 0.2501, 0.3652], ["Ge", 0.2538, 0.0043, 0.3621], ["Si", 0.9998, 0.7473, 0.3673], ["Ge", 0.2516, 0.5035, 0.3677], ["Si", 0.5086, 0.2516, 0.37], ["Ge", 0.741, 0.9943, 0.3683], ["Si", 0.5025, 0.7465, 0.3669], ["Ge", 0.748, 0.5033, 0.3714], ["Si", 0.1223, 0.125, 0.3202], ["Ge", 0.3778, 0.375, 0.3202], ["Si", 0.1223, 0.625, 0.3202], ["Ge", 0.3778, 0.875, 0.3202], ["Si", 0.6223, 0.125, 0.3202], ["Ge", 0.8778, 0.375, 0.3202], ["Si", 0.6223, 0.625, 0.3202], ["Ge", 0.8778, 0.875, 0.3202], ["Si", 0.0027, 0.0, 0.2745], ["Ge", 0.2472, 0.25, 0.2745], ["Si", 0.0027, 0.5, 0.2745], ["Ge", 0.2472, 0.75, 0.2745], ["Si", 0.5027, 0.0, 0.2745], ["Ge", 0.7472, 0.25, 0.2745], ["Si", 0.5027, 0.5, 0.2745], ["Ge", 0.7472, 0.75, 0.2745], ["Si", 0.1223, 0.375, 0.2287], ["Ge", 0.3778, 0.125, 0.2287], ["Si", 0.1223, 0.875, 0.2287], ["Ge", 0.3778, 0.625, 0.2287], ["Si", 0.6223, 0.375, 0.2287], ["Ge", 0.8778, 0.125, 0.2287], ["Si", 0.6223, 0.875, 0.2287], ["Ge", 0.8778, 0.625, 0.2287], ["Si", 0.0027, 0.25, 0.183], ["Ge", 0.2472, 0.0, 0.183], ["Si", 0.0027, 0.75, 0.183], ["Ge", 0.2472, 0.5, 0.183], ["Si", 0.5027, 0.25, 0.183], ["Ge", 0.7472, 0.0, 0.183], ["Si", 0.5027, 0.75, 0.183], ["Ge", 0.7472, 0.5, 0.183], ["Si", 0.1223, 0.125, 0.1372], ["Ge", 0.3778, 0.375, 0.1372], ["Si", 0.1223, 0.625, 0.1372], ["Ge", 0.3778, 0.875, 0.1372], ["Si", 0.6223, 0.125, 0.1372], ["Ge", 0.8778, 0.375, 0.1372], ["Si", 0.6223, 0.625, 0.1372], ["Ge", 0.8778, 0.875, 0.1372], ["Si", 0.006, 0.9946, 0.092], ["Ge", 0.2575, 0.2422, 0.0903], ["Si", 0.0032, 0.4956, 0.0921], ["Ge", 0.2537, 0.747, 0.091], ["Si", 0.5011, 0.0022, 0.0905], ["Ge", 0.7508, 0.2506, 0.0904], ["Si", 0.5058, 0.4947, 0.0914], ["Ge", 0.7548, 0.7467, 0.0931], ["Si", 0.1266, 0.3688, 0.0494], ["Ge", 0.3865, 0.1235, 0.0386], ["Si", 0.1263, 0.8698, 0.0464], ["Ge", 0.3866, 0.6204, 0.0457], ["Si", 0.6287, 0.3783, 0.0438], ["Ge", 0.8861, 0.1229, 0.0477], ["Si", 0.6303, 0.8745, 0.0502], ["Ge", 0.8764, 0.6166, 0.0461], ["Si", 0.0273, 0.2288, 0.003], ["Ge", 0.231, 0.0056, 0.9946], ["Si", 0.0285, 0.7183, 0.004], ["Ge", 0.2334, 0.5103, 0.0029], ["Si", 0.5374, 0.238, 0.9932], ["Ge", 0.7417, 0.0123, 0.0015], ["Si", 0.543, 0.7248, 0.0064], ["Ge", 0.7043, 0.5497, 0.9998], ["N", 0.229, 0.766, 0.7804], ["O", 0.9774, 0.4973, 0.8008], ["O", 0.458, 0.9637, 0.706], ["Hf", 0.0441, 0.6985, 0.6632], ["Hf", 0.8691, 0.0635, 0.7509], ["O", 0.4989, 0.3183, 0.9518], ["O", 0.7863, 0.8975, 0.7683], ["O", 0.7927, 0.1331, 0.8047], ["N", 0.2708, 0.4594, 0.9491], ["N", 0.4938, 0.3332, 0.8461], ["O", 0.617, 0.1607, 0.5995], ["Hf", 0.7507, 0.5468, 0.6531], ["O", 0.5751, 0.5702, 0.6304], ["O", 0.2552, 0.9379, 0.5652], ["Hf", 0.6268, 0.0204, 0.643], ["Hf", 0.1819, 0.0978, 0.579], ["Hf", 0.3222, 0.6593, 0.8418], ["N", 0.6027, 0.8464, 0.618], ["Hf", 0.7711, 0.7964, 0.5882], ["N", 0.8297, 0.19, 0.5226], ["O", 0.7303, 0.646, 0.8033], ["O", 0.441, 0.6949, 0.5682], ["O", 0.3515, 0.8549, 0.8433], ["O", 0.7606, 0.9941, 0.6884], ["Hf", 0.9651, 0.3522, 0.6566], ["Hf", 0.7164, 0.8243, 0.8266], ["Hf", 0.8611, 0.0108, 0.5331], ["N", 0.2695, 0.9563, 0.9387], ["O", 0.8436, 0.7277, 0.87], ["O", 0.7903, 0.1937, 0.8881], ["Hf", 0.2723, 0.652, 0.7232], ["Hf", 0.9465, 0.0126, 0.638], ["Hf", 0.0974, 0.8336, 0.547], ["O", 0.5766, 0.1734, 0.6852], ["Hf", 0.2914, 0.9519, 0.67], ["Hf", 0.9391, 0.0978, 0.8452], ["O", 0.4753, 0.0438, 0.9041], ["Hf", 0.8996, 0.862, 0.9118], ["O", 0.5613, 0.2557, 0.764], ["O", 0.2054, 0.7626, 0.503], ["O", 0.3018, 0.4772, 0.7447], ["Hf", 0.444, 0.8875, 0.5747], ["O", 0.9588, 0.781, 0.9641], ["O", 0.3226, 0.2471, 0.7801], ["Hf", 0.1429, 0.5665, 0.9116], ["O", 0.9797, 0.4952, 0.896], ["O", 0.4612, 0.4734, 0.5121], ["Hf", 0.1745, 0.1328, 0.7834], ["N", 0.7082, 0.3658, 0.6468], ["O", 0.3063, 0.2315, 0.8986], ["O", 0.1403, 0.2544, 0.5453], ["N", 0.9107, 0.3533, 0.4644], ["O", 0.2669, 0.4934, 0.8643], ["O", 0.1547, 0.0555, 0.6418], ["O", 0.2425, 0.4997, 0.5627], ["Hf", 0.1029, 0.8778, 0.7428], ["O", 0.9673, 0.7479, 0.7256], ["O", 0.3242, 0.2896, 0.4859], ["N", 0.7826, 0.9601, 0.9484], ["Hf", 0.4658, 0.2411, 0.6281], ["Hf", 0.8108, 0.8178, 0.7053], ["O", 0.9358, 0.3094, 0.9721], ["Hf", 0.6865, 0.3236, 0.7156], ["N", 0.4433, 0.7231, 0.7236], ["Hf", 0.9849, 0.3227, 0.5276], ["O", 0.0363, 0.9707, 0.8902], ["O", 0.1284, 0.1167, 0.4695], ["N", 0.1238, 0.1328, 0.9782], ["Hf", 0.9441, 0.3591, 0.7605], ["O", 0.9866, 0.9903, 0.705], ["Hf", 0.4389, 0.3987, 0.7818], ["N", 0.0162, 0.508, 0.514], ["O", 0.7429, 0.861, 0.52], ["N", 0.0297, 0.967, 0.7984], ["O", 0.5605, 0.8031, 0.7932], ["O", 0.6046, 0.1195, 0.8459], ["O", 0.0279, 0.2162, 0.8893], ["O", 0.9849, 0.9359, 0.4901], ["Hf", 0.5067, 0.7142, 0.6588], ["N", 0.1858, 0.8025, 0.6873], ["O", 0.4366, 0.0346, 0.6259], ["O", 0.13, 0.5619, 0.6947], ["Hf", 0.4394, 0.1355, 0.7347], ["Hf", 0.585, 0.6408, 0.7574], ["Hf", 0.8564, 0.5563, 0.8404], ["Hf", 0.4265, 0.8602, 0.9082], ["N", 0.6231, 0.6283, 0.4957], ["N", 0.764, 0.6132, 0.5859], ["O", 0.6073, 0.8676, 0.8805], ["N", 0.1561, 0.7193, 0.8755], ["O", 0.8462, 0.4451, 0.7067], ["N", 0.1233, 0.6195, 0.9814], ["Hf", 0.2177, 0.3905, 0.6891], ["Hf", 0.6608, 0.0377, 0.9012], ["O", 0.4651, 0.3916, 0.5916], ["N", 0.0159, 0.0027, 0.572], ["N", 0.113, 0.7015, 0.5971], ["N", 0.686, 0.6846, 0.6987], ["O", 0.6331, 0.13, 0.9775], ["Hf", 0.4222, 0.1433, 0.8468], ["Hf", 0.9554, 0.5856, 0.5715], ["O", 0.4548, 0.574, 0.8036], ["O", 0.1297, 0.3758, 0.6327], ["N", 0.4472, 0.0425, 0.7912], ["O", 0.9071, 0.1894, 0.6315], ["Hf", 0.4049, 0.8792, 0.7701], ["Hf", 0.7505, 0.2813, 0.5883], ["Hf", 0.1608, 0.8827, 0.842], ["O", 0.3588, 0.2631, 0.6837], ["O", 0.361, 0.8117, 0.6326], ["Hf", 0.1792, 0.1042, 0.9101], ["O", 0.7623, 0.3718, 0.7826], ["N", 0.4848, 0.9586, 0.5167], ["O", 0.3315, 0.2071, 0.5858], ["Hf", 0.9032, 0.3302, 0.909], ["O", 0.7711, 0.417, 0.8695], ["O", 0.6789, 0.3932, 0.5477], ["Hf", 0.5864, 0.5393, 0.562], ["Hf", 0.3842, 0.3868, 0.904], ["O", 0.5679, 0.467, 0.7362], ["O", 0.343, 0.5872, 0.658], ["O", 0.9301, 0.7569, 0.5483], ["Hf", 0.3282, 0.3577, 0.5453], ["O", 0.4951, 0.8067, 0.9666], ["O", 0.9404, 0.5477, 0.6403], ["O", 0.9136, 0.3856, 0.5831], ["O", 0.4181, 0.6803, 0.8945], ["N", 0.2273, 0.0667, 0.8438], ["Hf", 0.2882, 0.6357, 0.5984], ["O", 0.8323, 0.2172, 0.7211], ["N", 0.0714, 0.3162, 0.7136], ["N", 0.0068, 0.2058, 0.7938], ["Hf", 0.682, 0.2772, 0.8312], ["N", 0.2425, 0.0139, 0.7355], ["O", 0.787, 0.9973, 0.5961], ["O", 0.8086, 0.9613, 0.8611], ["N", 0.8914, 0.8139, 0.6422]]}, "structure_after_r2scan": {"lattice_angstrom": [[11.106, 0.0, 0.0], [0.0, 11.106, 0.0], [0.0, 0.0, 30.347]], "sites_fractional": [["Si", 0.0333, 0.0139, 0.4475], ["Ge", 0.2294, 0.2305, 0.4445], ["Si", 0.9719, 0.4943, 0.4588], ["Ge", 0.2802, 0.7961, 0.4532], ["Si", 0.4429, 0.9499, 0.4629], ["Ge", 0.7795, 0.2558, 0.462], ["Si", 0.5211, 0.5309, 0.4667], ["Ge", 0.7022, 0.7577, 0.4721], ["Si", 0.1108, 0.3835, 0.4089], ["Ge", 0.3857, 0.1117, 0.41], ["Si", 0.1318, 0.8738, 0.4039], ["Ge", 0.3779, 0.6246, 0.4159], ["Si", 0.6201, 0.3775, 0.4201], ["Ge", 0.876, 0.117, 0.4086], ["Si", 0.6044, 0.8746, 0.4134], ["Ge", 0.8666, 0.6457, 0.4173], ["Si", 0.9987, 0.2492, 0.3652], ["Ge", 0.2522, 0.0029, 0.362], ["Si", 0.9989, 0.7484, 0.3662], ["Ge", 0.249, 0.5019, 0.3671], ["Si", 0.5068, 0.2522, 0.3689], ["Ge", 0.739, 0.9932, 0.3671], ["Si", 0.4985, 0.7442, 0.3665], ["Ge", 0.7464, 0.5022, 0.3709], ["Si", 0.1223, 0.125, 0.3202], ["Ge", 0.3778, 0.375, 0.3202], ["Si", 0.1223, 0.625, 0.3202], ["Ge", 0.3778, 0.875, 0.3202], ["Si", 0.6223, 0.125, 0.3202], ["Ge", 0.8778, 0.375, 0.3202], ["Si", 0.6223, 0.625, 0.3202], ["Ge", 0.8778, 0.875, 0.3202], ["Si", 0.0027, 0.0, 0.2745], ["Ge", 0.2472, 0.25, 0.2745], ["Si", 0.0027, 0.5, 0.2745], ["Ge", 0.2472, 0.75, 0.2745], ["Si", 0.5027, 0.0, 0.2745], ["Ge", 0.7472, 0.25, 0.2745], ["Si", 0.5027, 0.5, 0.2745], ["Ge", 0.7472, 0.75, 0.2745], ["Si", 0.1223, 0.375, 0.2287], ["Ge", 0.3778, 0.125, 0.2287], ["Si", 0.1223, 0.875, 0.2287], ["Ge", 0.3778, 0.625, 0.2287], ["Si", 0.6223, 0.375, 0.2287], ["Ge", 0.8778, 0.125, 0.2287], ["Si", 0.6223, 0.875, 0.2287], ["Ge", 0.8778, 0.625, 0.2287], ["Si", 0.0027, 0.25, 0.183], ["Ge", 0.2472, 0.0, 0.183], ["Si", 0.0027, 0.75, 0.183], ["Ge", 0.2472, 0.5, 0.183], ["Si", 0.5027, 0.25, 0.183], ["Ge", 0.7472, 0.0, 0.183], ["Si", 0.5027, 0.75, 0.183], ["Ge", 0.7472, 0.5, 0.183], ["Si", 0.1223, 0.125, 0.1372], ["Ge", 0.3778, 0.375, 0.1372], ["Si", 0.1223, 0.625, 0.1372], ["Ge", 0.3778, 0.875, 0.1372], ["Si", 0.6223, 0.125, 0.1372], ["Ge", 0.8778, 0.375, 0.1372], ["Si", 0.6223, 0.625, 0.1372], ["Ge", 0.8778, 0.875, 0.1372], ["Si", 0.0029, 0.9978, 0.0915], ["Ge", 0.2538, 0.245, 0.0896], ["Si", 0.0015, 0.4968, 0.0923], ["Ge", 0.2506, 0.7501, 0.0911], ["Si", 0.4963, 0.0064, 0.0904], ["Ge", 0.7499, 0.2506, 0.0911], ["Si", 0.502, 0.4986, 0.091], ["Ge", 0.7482, 0.7516, 0.0925], ["Si", 0.1217, 0.3714, 0.0485], ["Ge", 0.381, 0.1266, 0.0369], ["Si", 0.1244, 0.8749, 0.0459], ["Ge", 0.3767, 0.6208, 0.0447], ["Si", 0.6233, 0.3741, 0.0446], ["Ge", 0.8809, 0.1246, 0.0463], ["Si", 0.6257, 0.8829, 0.0498], ["Ge", 0.8808, 0.6242, 0.0461], ["Si", 0.0193, 0.2347, 0.0021], ["Ge", 0.2222, 0.0106, 0.9922], ["Si", 0.027, 0.73, 0.002], ["Ge", 0.2225, 0.5127, 0.0011], ["Si", 0.5309, 0.2413, 0.9916], ["Ge", 0.7354, 0.0161, 0.9999], ["Si", 0.5265, 0.739, 0.0083], ["Ge", 0.6908, 0.5632, 0.0146], ["N", 0.2201, 0.7735, 0.7791], ["O", 0.9601, 0.5054, 0.7997], ["O", 0.4481, 0.9742, 0.7044], ["Hf", 0.0325, 0.7053, 0.662], ["Hf", 0.8535, 0.0727, 0.7482], ["O", 0.4944, 0.3248, 0.9506], ["O", 0.7747, 0.9043, 0.7669], ["O", 0.7812, 0.1393, 0.8029], ["N", 0.2584, 0.4615, 0.9472], ["N", 0.4803, 0.3343, 0.8438], ["O", 0.6048, 0.1666, 0.5973], ["Hf", 0.7384, 0.5552, 0.6525], ["O", 0.5646, 0.5786, 0.6286], ["O", 0.2435, 0.949, 0.5623], ["Hf", 0.6131, 0.0275, 0.6417], ["Hf", 0.1693, 0.1059, 0.5782], ["Hf", 0.3113, 0.6634, 0.8411], ["N", 0.5887, 0.854, 0.6158], ["Hf", 0.7576, 0.8026, 0.5873], ["N", 0.8239, 0.1949, 0.5194], ["O", 0.7185, 0.6531, 0.8019], ["O", 0.4268, 0.7018, 0.5652], ["O", 0.3411, 0.8605, 0.8429], ["O", 0.7491, 0.0016, 0.6863], ["Hf", 0.9508, 0.3591, 0.6554], ["Hf", 0.7058, 0.8311, 0.8255], ["Hf", 0.85, 0.0158, 0.5321], ["N", 0.2597, 0.9624, 0.9359], ["O", 0.8322, 0.7339, 0.8692], ["O", 0.7758, 0.1997, 0.8867], ["Hf", 0.2619, 0.6577, 0.722], ["Hf", 0.9344, 0.0192, 0.6372], ["Hf", 0.0857, 0.8407, 0.5463], ["O", 0.5629, 0.1829, 0.6823], ["Hf", 0.2783, 0.9574, 0.669], ["Hf", 0.9283, 0.1031, 0.8428], ["O", 0.4686, 0.0504, 0.9052], ["Hf", 0.8917, 0.8681, 0.9102], ["O", 0.5458, 0.2617, 0.7612], ["O", 0.1936, 0.7692, 0.5015], ["O", 0.2901, 0.4839, 0.7424], ["Hf", 0.4316, 0.8928, 0.5736], ["O", 0.9538, 0.7917, 0.9628], ["O", 0.3039, 0.2582, 0.7724], ["Hf", 0.1307, 0.57, 0.9102], ["O", 0.9668, 0.4995, 0.8947], ["O", 0.4514, 0.4787, 0.5098], ["Hf", 0.1639, 0.1392, 0.7821], ["N", 0.6946, 0.3739, 0.6444], ["O", 0.2986, 0.2372, 0.8986], ["O", 0.1294, 0.261, 0.5413], ["N", 0.9052, 0.3581, 0.459], ["O", 0.2564, 0.4985, 0.8631], ["O", 0.1412, 0.0595, 0.6406], ["O", 0.231, 0.5074, 0.5598], ["Hf", 0.0883, 0.8808, 0.743], ["O", 0.9548, 0.7537, 0.7239], ["O", 0.3228, 0.29, 0.4844], ["N", 0.7729, 0.9639, 0.9463], ["Hf", 0.4524, 0.2457, 0.6257], ["Hf", 0.7973, 0.8247, 0.7047], ["O", 0.9278, 0.3134, 0.9705], ["Hf", 0.6712, 0.3315, 0.7139], ["N", 0.4306, 0.7337, 0.7227], ["Hf", 0.9732, 0.3283, 0.5265], ["O", 0.0269, 0.9785, 0.889], ["O", 0.1253, 0.1166, 0.4665], ["N", 0.1139, 0.1372, 0.9767], ["Hf", 0.9272, 0.3657, 0.76], ["O", 0.9746, 0.9966, 0.7045], ["Hf", 0.4257, 0.4041, 0.7801], ["N", 0.0008, 0.5143, 0.5124], ["O", 0.7315, 0.8649, 0.5167], ["N", 0.0222, 0.972, 0.7984], ["O", 0.5492, 0.8135, 0.792], ["O", 0.5924, 0.1191, 0.8429], ["O", 0.0157, 0.2234, 0.8866], ["O", 0.9748, 0.9399, 0.4884], ["Hf", 0.4942, 0.721, 0.658], ["N", 0.1726, 0.8096, 0.6859], ["O", 0.4237, 0.0416, 0.6236], ["O", 0.1223, 0.5678, 0.6907], ["Hf", 0.4249, 0.1463, 0.731], ["Hf", 0.5723, 0.6484, 0.7569], ["Hf", 0.8422, 0.5631, 0.8407], ["Hf", 0.4193, 0.8643, 0.9069], ["N", 0.616, 0.631, 0.4922], ["N", 0.7522, 0.6194, 0.5841], ["O", 0.5956, 0.8741, 0.8787], ["N", 0.1445, 0.7228, 0.8737], ["O", 0.8295, 0.4533, 0.7054], ["N", 0.1149, 0.6249, 0.9796], ["Hf", 0.2021, 0.3932, 0.6889], ["Hf", 0.6529, 0.0445, 0.9001], ["O", 0.4532, 0.3983, 0.5893], ["N", 0.004, 0.0101, 0.5703], ["N", 0.1011, 0.7079, 0.5953], ["N", 0.6714, 0.6932, 0.6972], ["O", 0.6279, 0.1355, 0.9757], ["Hf", 0.4127, 0.1475, 0.8491], ["Hf", 0.9429, 0.5931, 0.5704], ["O", 0.4422, 0.5799, 0.8019], ["O", 0.1172, 0.3766, 0.6316], ["N", 0.4253, 0.0546, 0.7899], ["O", 0.8926, 0.1955, 0.6292], ["Hf", 0.3914, 0.8835, 0.7695], ["Hf", 0.739, 0.287, 0.588], ["Hf", 0.1513, 0.8894, 0.8429], ["O", 0.3426, 0.2648, 0.6802], ["O", 0.3472, 0.8181, 0.6303], ["Hf", 0.1674, 0.1142, 0.9087], ["O", 0.7455, 0.3752, 0.7811], ["N", 0.4787, 0.9626, 0.5149], ["O", 0.3198, 0.2138, 0.5825], ["Hf", 0.8913, 0.3339, 0.9079], ["O", 0.7573, 0.4219, 0.8685], ["O", 0.6698, 0.3976, 0.5453], ["Hf", 0.5766, 0.5408, 0.5617], ["Hf", 0.376, 0.3938, 0.9036], ["O", 0.5539, 0.4755, 0.7344], ["O", 0.337, 0.5969, 0.6566], ["O", 0.918, 0.7647, 0.547], ["Hf", 0.3171, 0.3651, 0.5434], ["O", 0.4878, 0.8097, 0.9651], ["O", 0.9276, 0.5538, 0.6388], ["O", 0.903, 0.3914, 0.5812], ["O", 0.4094, 0.684, 0.8933], ["N", 0.2189, 0.0765, 0.8425], ["Hf", 0.2769, 0.6412, 0.5971], ["O", 0.8166, 0.2254, 0.7186], ["N", 0.0519, 0.3261, 0.7118], ["N", 0.9938, 0.2092, 0.7905], ["Hf", 0.6693, 0.2806, 0.8303], ["N", 0.2319, 0.0187, 0.7342], ["O", 0.7749, 0.0028, 0.5938], ["O", 0.7989, 0.9668, 0.8596], ["N", 0.8784, 0.8214, 0.6408]]}, "definitions": "The barrier for holes is the channel's valence edge less the insulator's, and that for electrons is the insulator's conduction edge less the channel's. By our own rule, the glass's valence edge passes over one filled level for every 20 anions, which in oxides usually puts it 0.2 to 0.7 eV under the highest, and with nitrogen can put it further. Its conduction edge passes over up to as many empty levels that are spread over fewer than ten atoms.", "run_times": ["r²SCAN and HSE06 on the channel's crystal in our DFT code (8 atoms): 40 s on 16 vCPUs (AMD EPYC).", "melt, quench and vibrations of the glass with PET-MAD, 6 runs (104 atoms): 945 to 2,884 s each on 4 vCPUs (AMD EPYC, Intel Xeon).", "r²SCAN relaxation of the glass in our DFT code, 6 runs (104 atoms): 218 to 362 s each on 16 vCPUs (AMD EPYC, Intel Xeon).", "levels of the glass in our DFT code, once with HSE06 and twice with dielectric-dependent PBE0, 6 runs (104 atoms): 527 to 971 s each on 16 vCPUs (AMD EPYC, Intel Xeon).", "melt and quench of the insulator on the channel with PET-MAD, 10 runs (225 atoms): 524 to 1,427 s each on 16 vCPUs (AMD EPYC, Intel Xeon).", "r²SCAN relaxation of the stack in our DFT code, 10 runs (225 atoms): 191 to 977 s each on 16 vCPUs (AMD EPYC, Intel Xeon)."]}